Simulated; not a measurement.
{"formula": "AgBiVO5", "space_group": "C2/c", "property": "electric field gradients and quadrupole couplings", "method": {"name": "r²SCAN", "program": "dft", "known_error": "In our tests on 74 crystals, 83 quadrupole couplings of various elements lay typically 10% from the measured ones, and within 25% four times in five, though small ones can be far off."}, "notes": ["The gradients are for atoms at rest. Vzz is the tensor's principal value of largest size. A coupling is the size of eQVzz/h, for the isotope's tabulated quadrupole moment Q (Stone, IAEA, INDC(NDS)-0833, 2021, and for Bi arXiv:2503.19488). A site's number counts its element's sites in the structure's order. The gradients are calculated with harder PAW data than usual, which can change the gradients at elements other than Bi by about a tenth.", "Spin–orbit coupling is left out, which can move the gradients at and beside Bi. In our tests it moved some heavy elements' by next to nothing, and Bi's in Bi₂Se₃ by over half.", "The remaining notes are on the crystal's structure and ground state.", "r²SCAN puts Cu's and Ag's filled d levels too high, so such a compound's gap is typically 0.8 to 1.5 eV too narrow, and can close."], "caution": "Some of these results are doubtful; see the notes after them.", "structure": {"cell": {"a": 7.368, "b": 9.109, "c": 7.863, "beta": 114.2}, "sites": [["Ag", "4e", 0, 0.3321, 0.25], ["Bi", "4a", 0, 0, 0], ["V", "4e", 0, 0.6707, 0.25], ["O", "4e", 0, 0.0872, 0.25], ["O", "8f", 0.1045, 0.2198, 0.6369], ["O", "8f", 0.1781, 0.4392, 0.9107]], "relaxed_in": "r²SCAN", "starting_structure": "a calculated one from the Alexandria database"}, "values": {"sites": {"Ag": {"Vzz_1e21_V_per_m2": 11.3, "asymmetry": 0.9}, "Bi": {"Vzz_1e21_V_per_m2": -34.3, "asymmetry": 0.11, "Vzz_axis": "towards a neighbouring O", "isotope": "209Bi", "quadrupole_coupling_size_MHz": 350, "highest_NQR_line_MHz": 58.2}, "V": {"Vzz_1e21_V_per_m2": 0.76, "asymmetry": 0.33, "isotope": "51V", "quadrupole_coupling_size_MHz": 0.956, "highest_NQR_line_MHz": 0.203}, "O1": {"Vzz_1e21_V_per_m2": 16.1, "asymmetry": 0.65, "isotope": "17O", "quadrupole_coupling_size_MHz": 9.94, "highest_NQR_line_MHz": 2.79}, "O2": {"Vzz_1e21_V_per_m2": 5.06, "asymmetry": 0.53, "isotope": "17O", "quadrupole_coupling_size_MHz": 3.13, "highest_NQR_line_MHz": 0.896}, "O3": {"Vzz_1e21_V_per_m2": 4.86, "asymmetry": 0.35, "isotope": "17O", "quadrupole_coupling_size_MHz": 3.01, "highest_NQR_line_MHz": 0.882}}}, "ground_state": {"method": "r²SCAN", "program": "dft", "energy_above_hull_meV_per_atom": 88, "magnetic_order": "none"}, "notes_on_the_results": {"notes": ["Among the atoms of Bi, Vzz lies along 2 different directions.", "By Löwdin's projections, Bi's p orbital along the axis of Vzz holds 0.53 electrons, and the two across it 0.52 each on average. These counts move charge from anions to cations, so they compare only between sites with like neighbours, and to about 0.03 electron. In our tests an imbalance of under 0.2 electron followed the gradient poorly.", "At Ag, V, O1, O2 and O3, a coarser mesh of k-points may change the gradient by up to a quarter, or by 0.04 × 10²¹ V/m² where it is small.", "Where the asymmetry is near 1, Vzz's sign and axis say little.", "The remaining notes are on the crystal's structure and ground state.", "The crystal's relaxation moved far from the starting structure."]}, "run_times": {"this_property": ["r²SCAN single point with electric field gradients, 2 runs (16 atoms, 800 eV cutoff): 29 s (384 k-points) and 84 s (864 k-points) on 16 vCPUs (AMD EPYC).", "r²SCAN single point (16 atoms, 384 k-points): 30 s on 16 vCPUs (Intel Xeon).", "Together these used 38 vCPU-minutes."]}}